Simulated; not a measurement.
{"material": "amorphous Al₅₇Si₃₆Y₇ oxide", "nominal_atomic_percent": {"Al": 21.27, "O": 62.69, "Si": 13.43, "Y": 2.61}, "how_its_cells_were_made": "The learned potential PET-MAD-S 1.6 cooled 6 melts of about 100 atoms (starting temperature 3900 to 4100 K) at 85 to 91 K/ps, with its pressure corrected to DFT's, to 45% of their starting temperature, and then to 300 K in a few ps. VASP, in r²SCAN+rVV10 without spin, then relaxed each glass's atoms and volume at 0 K. Springs kept the hot anions from pairing. So fast a quench leaves more disorder than a real glass has, and the composition may really crystallise or unmix.", "cell": "Number 6 of 6. One cell's values scatter about the glass's.", "atoms_in_the_cell": {"Al": 21, "O": 64, "Si": 14, "Y": 3}, "structure": {"method": "A learned potential's quench, last relaxed in r²SCAN+rVV10 by our DFT code.", "cubic_cell_side_angstrom": 10.784, "positions_angstrom": {"Al": [[6.45, 8.01, 1.25], [6.56, 3.09, 3.79], [10.66, 2.88, 5.66], [1.06, 4.38, 10.07], [9.09, 1.37, 9.16], [5.98, 8.22, 8.82], [8.84, 4.38, 10.2], [4.02, 10.28, 1.34], [6.06, 7.33, 5.82], [9.22, 7.77, 5.3], [4.74, 2.36, 6.26], [6.53, 10.75, 5.42], [8.06, 5.53, 2.32], [4.31, 9.74, 6.51], [3.86, 3.66, 3.3], [5.88, 3.46, 9.25], [3.56, 7.48, 1.65], [3.25, 8.63, 9.4], [2.07, 9.23, 3.92], [1.27, 9.28, 0.91], [8.47, 5.15, 5.3]], "O": [[0.6, 6.25, 7.57], [0.71, 8.04, 3.66], [1.98, 8.95, 8.3], [4.64, 4.57, 9.52], [1.25, 3.32, 8.73], [7.19, 4.69, 6.61], [6.24, 2.48, 10.64], [2.21, 0.88, 8.46], [3.5, 10.28, 10.37], [8.19, 2.1, 7.9], [4.9, 3.14, 4.66], [2.82, 9.55, 5.56], [4.85, 8.74, 1.5], [6.8, 6.64, 2.17], [7.34, 4.69, 9.2], [4.68, 6.5, 5.3], [9.78, 8.8, 6.57], [9.09, 3.59, 6.06], [3.14, 5.17, 3.59], [5.29, 3.48, 2.25], [6.28, 6.85, 7.63], [0.69, 1.7, 6.69], [8.84, 6.32, 7.89], [0.52, 1.3, 1.97], [7.72, 4.51, 3.8], [3.22, 7.74, 3.41], [9.04, 8.65, 3.73], [10.34, 2.19, 4.12], [9.31, 0.23, 2.84], [3.19, 2.7, 6.89], [2.5, 1.78, 0.21], [10.06, 6.18, 5.33], [8.63, 0.58, 10.66], [2.42, 8.09, 0.38], [9.59, 6.41, 2.54], [7.71, 9.26, 1.61], [7.2, 2.07, 2.38], [8.08, 10.65, 6.14], [4.35, 7.22, 9.49], [4.65, 9.25, 8.19], [9.56, 2.82, 10.01], [10.24, 7.96, 9.41], [0.82, 3.63, 0.88], [2.62, 2.61, 2.73], [7.7, 6.88, 5.33], [5.91, 2.88, 7.54], [4.96, 0.89, 1.6], [2.45, 9.94, 2.22], [5.79, 9.04, 5.78], [0.8, 10.56, 4.33], [10.28, 5.34, 9.78], [6.85, 7.99, 10.33], [6.84, 10.41, 3.76], [9.73, 10.69, 8.29], [4.15, 6.0, 1.0], [0.91, 10.52, 10.52], [4.99, 0.59, 6.11], [7.06, 2.17, 5.32], [0.94, 4.23, 5.76], [2.27, 5.57, 9.99], [8.44, 4.34, 1.08], [2.04, 6.63, 5.5], [7.6, 9.16, 8.3], [10.45, 8.73, 1.38]], "Si": [[5.86, 2.19, 1.39], [10.23, 7.84, 2.72], [2.23, 0.5, 10.04], [7.37, 5.69, 7.9], [8.13, 9.9, 3.01], [10.75, 0.8, 3.46], [3.3, 6.46, 4.49], [8.7, 9.83, 7.34], [3.85, 5.78, 10.2], [10.27, 6.59, 8.68], [0.78, 5.78, 6.03], [1.87, 2.33, 7.67], [7.56, 2.92, 6.7], [1.68, 2.41, 1.49]], "Y": [[8.81, 9.23, 10.38], [9.16, 2.14, 1.33], [1.0, 10.09, 6.96]]}}, "density": {"method": "The volume that VASP's r²SCAN+rVV10 gave after the learned potential's quench.", "known_error": "It was 4% from the measured density (root mean square) in 45 oxide glasses and dense films.", "g_per_cm3": 2.98}, "thermal_conductivity": {"method": "Calculated by the harmonic theory of Allen and Feldman, in r²SCAN+rVV10 without spin, by our plane-wave PAW DFT code. That relaxed the cell's atoms again at its volume, to 0.003 eV/Å, and found its force constants by perturbation theory, at 500 eV and Γ. They were interpolated to 4×4×4 wavevectors, with the long-ranged forces of the Born charges. A mode's diffusivity sums its couplings to the others by the heat flux, and we gave that sum's delta function a Gaussian's standard deviation of 1.4 meV, which is four spacings of the lower half of the modes. The modes have Bose–Einstein statistics, and the structure is frozen at every temperature. Anharmonicity, the long free paths of sound waves, any electrons' heat and a film's interfaces are left out.", "known_error": "It usually reads low, and it failed its check on films. For about 55 bulk oxide glasses at room temperature, it gave a median 0.8 of the measured value, and 0.65 to 1.1 for eight in ten. About a quarter of those were measured as diffusivities, which we multiplied by our own heat capacities. For 19 oxide and nitride films the median was 0.8 too, but that range was 0.5 to 1.6, and it predicted the changes between one laboratory's films no better than assuming none. In–Zn and In–Ga–Zn oxides read 0.45 to 0.75, and no oxide of Hf or Zr could be checked. Other temperatures are nearly unchecked, and the cold values can be much lower still, as Si₃N₄'s was at 100 K.", "at_300_k_w_per_m_k": 1.03, "along_x_y_and_z_at_300_k_w_per_m_k": [1.04, 1.02, 1.04], "by_temperature_w_per_m_k": {"100 K": 0.455, "150 K": 0.67, "200 K": 0.83, "250 K": 0.947, "300 K": 1.03, "400 K": 1.15, "500 K": 1.22, "600 K": 1.26}}, "dielectric_response": {"method": "Perturbation theory in r²SCAN+rVV10 by our DFT code, on a shifted 2×2×2 mesh, with the ions' part from the harmonic modes at Γ. One soft mode can dominate that part in a cell.", "known_error": "These weren't themselves checked against measurements. In 356 oxide cells both constants were a median 2% above those of a method in VASP, whose static constant erred by about 25% against measured oxides. That one was 1.6 to 1.8 times too high for five of nine films with much La or Zr, and only 0.4 to 0.6 of the four highest measured constants, those of Nb₂O₅, SrTa₂O₆, LaLuO₃ and a bismuth borate.", "electronic_dielectric_constant": 2.63, "static_dielectric_constant": 6.96, "mean_born_charges_e": {"Al": 2.75, "O": -1.76, "Si": 3.17, "Y": 3.51}}, "run_times": ["r²SCAN+rVV10 relaxation, perturbation theory with a field and Allen–Feldman sums in our DFT code (102 atoms): 411 s on 16 vCPUs (AMD EPYC)."]}